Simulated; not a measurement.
{"formula": "Cu2CdGeTeS3", "space_group": "Cm", "property": "point defect", "of": {"defect": "Cd vacancy"}, "method": {"name": "HSE06 supercell at one k-point, with the atoms held where r²SCAN left them after a search in PBEsol, and corrected for its size", "program": "VASP 6.6.1, with our DFT code for the band gap and the permittivities, and pydefect 0.10.1 for the correction"}, "notes": ["Charges from +2 to −2 were calculated, in a supercell of 48 atoms whose images lie 10.4 Å apart. There, at one mean-value k-point, away from Γ, VASP relaxed 21 defect structures with PBEsol, and then, with r²SCAN, the best at each charge that the defect held. A relaxation stops, often at its first step in the second functional, once it is predicted to gain under 4 meV more in the first or 8 meV in the second, and that gain is counted. One that runs out of steps may have up to 50 meV left. The size correction (after Kumagai and Oba) uses a static permittivity of 11.2 to 11.7 by axis, from our DFT code's perturbation theory with r²SCAN. That functional gives this crystal a direct gap of only 0.50 eV, so the permittivity is a rough one, from a coarse k-mesh that avoids the points of high symmetry.", "At a charge of 0 or above, the vacancy's holes can bond the anions around it in many ways. So further starting structures brought those anions together, or moved one towards the empty site. The most promising new structures, if any, were also relaxed in r²SCAN, and count where it finds them clearly lower. A still lower one isn't ruled out.", "The remaining notes are on the crystal's structure and ground state.", "r²SCAN puts Cu's and Ag's filled d levels too high, so such a compound's gap is typically 0.6 to 1.1 eV too narrow, and can close."], "structure": {"cell": {"a": 8.033, "b": 7.992, "c": 6.672, "beta": 125.58}, "sites": [["Cu", "4b", 0, 0.2234, 0], ["Cd", "2a", 0.4881, 0, 0.4547], ["Ge", "2a", 0.9656, 0, 0.4669], ["Te", "2a", 0.3575, 0, 0.7596], ["S", "2a", 0.8784, 0, 0.7346], ["S", "4b", 0.3474, 0.2754, 0.2073]], "relaxed_in": "r²SCAN", "starting_structure": "a calculated one from the Open Quantum Materials Database"}, "values": {"host_band_gap_eV": 1.2, "stable_charges": [0, -2], "transition_levels": [{"charges": "0/-2", "above_valence_band_eV": 0.32, "below_conduction_band_eV": 0.88}]}, "ground_state": {"method": "r²SCAN", "program": "our DFT code", "energy_above_hull_meV_per_atom": 41, "magnetic_order": "none"}, "notes_on_the_results": {"notes": ["VASP then ran HSE06 on two of the defect's structures and on the perfect cell, with the atoms held. Those are the states that were stable in r²SCAN or might become so, and the hybrid hasn't tested any other charge. The valence-band top is the perfect cell's highest level, moved by r²SCAN's step from its k-point to the true top, and the gap of 1.2 eV is HSE06's by our DFT code. These values leave out spin–orbit coupling, which hardly changes the ground state's gap.", "As the Fermi level rises through the gap, the defect's charge goes from 0 to −2. (0/−2) lies 0.32 eV above the valence-band top and 0.88 eV below the conduction-band bottom. It takes more than one electron at once (negative U), and there the charge −1 lies 0.11 eV higher by a hydrogen-like estimate. No positive state was found to be stable in the gap.", "Counting from the valence-band top, the study from r²SCAN's energies, in the same gap, has (0/−2) at 0.35 eV.", "At a charge of −2, its 3 nearest S (at first 2.55 to 2.58 Å away) move about 0.1 Å inwards, and its nearest Te (at first 2.78 Å away) moves about 0.4 Å inwards. At a charge of 0, its 3 nearest S (at first 2.55 to 2.58 Å away) move by 0.1 to 0.5 Å inwards, and its nearest Te (at first 2.78 Å away) moves about 0.75 Å inwards, and one S and one Te have formed a bond of 2.51 Å."], "on_the_method": {"known_error": "This sort of defect wasn't checked systematically, but donors' levels deeper than 0.1 eV were 0.3 eV from measured ones on average, and anion vacancies' 0.5 eV."}}, "run_times": {"this_property": ["Our DFT code, r²SCAN single point (8 atoms, 60 k-points): 6 s on 4 vCPUs (AMD EPYC).", "Our DFT code, HSE06 single point with band energies (8 atoms, 80 k-points, bands at 1 k-point): 44 s on 16 vCPUs (AMD EPYC).", "Our DFT code, r²SCAN single point with band energies (8 atoms, 5×5×5 k-mesh, bands at 4 k-points): 11 s on 4 vCPUs (AMD EPYC).", "Our DFT code, r²SCAN DFPT permittivity and Born charges with their ground state (8 atoms, 48 k-points): 69 s on 16 vCPUs (AMD EPYC).", "Our DFT code, r²SCAN DFPT Γ-point phonons with their ground state (8 atoms, 48 k-points): 9.9 min on 16 vCPUs (AMD EPYC).", "pydefect, finite-size charge corrections, 15 runs: 1 to 3 s each on 4 vCPUs, summing to 38 s.", "Its runs, timed or not, include those on the perfect crystal, and the semilocal search for the defect's structures."]}}